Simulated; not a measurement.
{"formula": "RbKPb2Sb2", "space_group": "P3m1", "property": "Bader charges", "method": {"name": "r²SCAN+rVV10, with Bader's analysis of the density", "program": "our DFT code", "known_error": "In our tests on over 100 crystals, our DFT code's and VASP's mean charges of an element differed by 0.01 e in the median, and by about 0.3 e at most, in perchlorates, where our DFT code's match a calculation with all the electrons."}, "notes": ["A Bader charge is not an oxidation state: in a salt it's usually smaller, and in an alloy it also counts how the atoms share the space.", "Our own script averages the atoms' charges, and gives any maximum of the density on a bond between two like atoms of a non-metal or metalloid to those atoms.", "The values leave out spin–orbit coupling.", "The remaining notes are on the crystal's structure and ground state.", "The ground state's two gaps alone don't show whether spin–orbit coupling has inverted the bands.", "Without spin–orbit coupling, the gap in r²SCAN+rVV10 of a compound of Pb, Bi or Po can be far wider than the real one, as it is in PbTe and Bi₂Te₃.", "With spin–orbit coupling a gap in r²SCAN+rVV10 is usually too narrow, unless the bands are inverted, so it needn't be nearer the real one than the gap without."], "structure": {"cell": {"a": 4.553, "c": 12.855}, "sites": [["Rb", "1a", 0, 0, 0], ["K", "1b", "1/3", "2/3", 0.5007], ["Pb", "1c", "2/3", "1/3", 0.2122], ["Pb", "1c", "2/3", "1/3", 0.6982], ["Sb", "1a", 0, 0, 0.3245], ["Sb", "1b", "1/3", "2/3", 0.8102]], "relaxed_in": "r²SCAN+rVV10", "starting_structure": "a calculated one from the Open Quantum Materials Database"}, "values": {"mean_charges_e": {"Rb": 0.73, "K": 0.76, "Pb": -0.01, "Sb": -0.73}, "mean_basin_volumes_Å3": {"Rb": 31.3, "K": 23.5, "Pb": 42.2, "Sb": 45.8}}, "ground_state": {"method": "r²SCAN+rVV10", "program": "our DFT code", "energy_above_hull_meV_per_atom": 1, "magnetic_order": "none"}, "run_times": {"this_property": ["Our DFT code, r²SCAN+rVV10 single point with Bader charges (6 atoms, 192 k-points): 34 s on 4 vCPUs (Intel Xeon)."]}}